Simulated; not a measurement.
{"formula": "MgCd3Se4", "space_group": "P-43m", "property": "point defect", "of": {"defect": "Al on Mg's site"}, "method": {"name": "HSE06 supercell at one k-point, with the atoms held where r²SCAN+rVV10 left them after a search in PBEsol, and corrected for its size", "program": "VASP 6.6.1, with our DFT code for the band gap and the permittivities, and pydefect 0.10.1 for the correction", "known_error": "Twenty donors' levels were 0.13 eV from measured ones on average, but the eight deeper than 0.1 eV were 0.3 off and the worst 1.2."}, "notes": ["Charges from +1 to −1 were calculated, in a supercell of 48 atoms whose images lie 10.5 Å apart. There, at one mean-value k-point, away from Γ, VASP relaxed nine defect structures with PBEsol, and then, with r²SCAN+rVV10, the best at each charge that the defect held. A relaxation stops, often at its first step in the second functional, once it is predicted to gain under 4 meV more in the first or 8 meV in the second, and that gain is counted. One that runs out of steps may have up to 50 meV left. The size correction (after Kumagai and Oba) uses a static permittivity of 8.8.", "Only the nearest neighbours are listed, so longer bonds may be left out.", "A shallow level's depth isn't the hybrid's own, since the model takes its mass and permittivity from the study in r²SCAN.", "The remaining notes are on the crystal's structure and ground state.", "The gap in r²SCAN+rVV10 is typically 20 to 30% too narrow, by our tests."], "values": {"host_band_gap_eV": 2.04, "stable_charges": [1, 0], "transition_levels": [{"charges": "+1/0", "above_valence_band_eV": 2.01, "below_conduction_band_eV": 0.03, "kind": "shallow donor"}]}, "structure": {"cell": {"a": 6.057}, "sites": [["Mg", "1a", 0, 0, 0], ["Cd", "3c", 0, 0.5, 0.5], ["Se", "4e", 0.2446, 0.2446, 0.2446]], "relaxed_in": "r²SCAN+rVV10", "starting_structure": "a calculated one from the Open Quantum Materials Database"}, "ground_state": {"method": "r²SCAN+rVV10", "program": "our DFT code", "energy_above_hull_meV_per_atom": 8, "magnetic_order": "none"}, "notes_on_the_results": {"notes": ["VASP then ran HSE06 on two of the defect's structures and on the perfect cell, with the atoms held. Those are the states that were stable in r²SCAN or might become so, and the hybrid hasn't tested any other charge. The valence-band top is the perfect cell's highest level, moved by r²SCAN's step from its k-point to the true top, and the gap of 2.0 eV is HSE06's by our DFT code.", "As the Fermi level rises through the gap, the defect's charge goes from +1 to 0. (+1/0) is shallow: no deeper state of its electron was found, and a hydrogen-like model with a calculated band mass of 0.15 free-electron masses binds it by roughly 0.025 eV. No negative state was found to be stable in the gap.", "Counting from the valence-band top, the study from r²SCAN+rVV10's energies, in the same gap, has (+1/0) shallow, about 0.025 eV from the conduction-band bottom by a hydrogen-like model.", "At a charge of +1, it has 4 Se at 2.42 Å, where Mg had 4 Se at 2.57 Å."]}, "run_times": {"this_property": ["Our DFT code, r²SCAN single point, 2 runs (8 atoms): 5 s (54 k-points) and 8 s (256 k-points) on 4 vCPUs.", "Our DFT code, r²SCAN single point with band energies, 3 runs (8 atoms): from 3 s (54 k-points, bands at 2 k-points) to 10 s (5×5×5 k-mesh, bands at 4 k-points) on 4 vCPUs, summing to 23 s.", "Our DFT code, HSE06 single point (8 atoms, 54 k-points): 14 s on 16 vCPUs (AMD EPYC).", "Our DFT code, r²SCAN DFPT Γ-point phonons, permittivity and Born charges with their ground state (8 atoms, 5×5×5 k-mesh, further k-points of its own for the field's response): 40 s on 16 vCPUs (AMD EPYC).", "pydefect, finite-size charge corrections, 9 runs: 2 to 3 s each on 4 vCPUs (AMD EPYC), summing to 22 s.", "Its runs, timed or not, include those on the perfect crystal, and the semilocal search for the defect's structures."]}}